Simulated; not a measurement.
{"formula": "Ni9GaSb2", "space_group": "P4/mmm", "property": "plasma frequency and Fermi velocity", "method": {"name": "r²SCAN", "program": "The DFT code and BoltzTraP2 26.3.1", "known_error": "In our tests on 28 metals, its plasma frequencies missed the measured ones by 13% in the median and were mostly too high, most of all in the magnets Fe and FeSn, at 1.7 and 2.6 times the measured."}, "notes": ["BoltzTraP2 interpolated the bands from 140 irreducible k-points. The sums over the Fermi surface are at 300 K, without spin–orbit coupling. The plasma frequency is Drude's, unscreened. All electrons are taken to have one mean free path λ, which isn't calculated. Correlations that make electrons heavier are left out."], "values": {"plasma_frequency_eV": 2.43, "rms_fermi_velocity_1e5_m_per_s": 2.77, "resistivity_times_mean_free_path_1e-16_ohm_m2": 24.6, "lowest_plasma_frequency_eV": 1.94, "highest_plasma_frequency_eV": 2.64, "resistivity_times_mean_free_path_along_best_axis_1e-16_ohm_m2": 20.9, "resistivity_times_mean_free_path_along_worst_axis_1e-16_ohm_m2": 37.8}, "structure": {"cell": {"a": 3.652, "c": 10.837}, "sites": [["Ni", "1a", 0, 0, 0], ["Ni", "2e", 0, 0.5, 0.5], ["Ni", "2g", 0, 0, 0.3319], ["Ni", "4i", 0, 0.5, 0.1579], ["Ga", "1c", 0.5, 0.5, 0], ["Sb", "2h", 0.5, 0.5, 0.326]], "relaxed_in": "r²SCAN", "starting_structure": "a calculated one from the Alexandria database"}, "ground_state": {"method": "r²SCAN", "program": "dft", "energy_above_hull_meV_per_atom": 13, "magnetic_order": "none"}, "notes_on_the_results": {"notes": ["The plasma frequency is 2.64 eV in the ab plane and 1.94 along c, with a root mean square of 2.43. On their own k-mesh, these sums have 0.35 states per eV and atom at the Fermi level.", "The resistivity times λ is 20.9 × 10⁻¹⁶ Ω m² in the ab plane and 37.8 along c, with a harmonic mean of 24.6."]}, "run_times": {"this_property": ["r²SCAN single point with band energies (12 atoms, 324 k-points, bands at 60 k-points): 24 s on 4 vCPUs (AMD EPYC).", "r²SCAN single point with band energies, 2 runs (12 atoms, 324 k-points): 10 s (bands at 140 k-points) and 18 s (bands at 320 k-points) on 16 vCPUs (AMD EPYC).", "BoltzTraP2, band interpolation and Boltzmann transport, 2 runs (12 atoms, 9 bands): 4 s (60 irreducible k-points) and 4 s (140 irreducible k-points) on 4 vCPUs (Intel Xeon).", "Together these used 9.6 vCPU-minutes."]}}